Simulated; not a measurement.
{"formula": "CdS", "space_group": "Fm-3m", "property": "core-level shift in X-ray photoemission", "of": {"line": "Cd 3d", "reference": "cadmium, in space group 194"}, "method": {"name": "r²SCAN without spin–orbit coupling, with a core electron taken out of one atom in a supercell of 32 atoms, and the valence electrons relaxed (ΔSCF). Our own script subtracts the reference crystal's result", "program": "VASP 6.6.1, with our DFT code and pydefect 0.10.1 for a charged supercell's images", "known_error": "In our tests on 31 lines of mostly covalent crystals with a gap and no oxygen or halogen, it missed the measured shifts by 0.3 eV on average, usually too high, and by about 0.9 in diamond, AlN and ZnS, while in ionic oxides most shifts were about 1 eV too high."}, "notes": ["The hole leaves the supercell charged. The screening part includes a correction of +0.31 eV for its periodic images, with the electrons' permittivity of 7.8 that our DFT code gives in r²SCAN.", "Counted from the valence band's top, as the known error's measurements of such crystals are too, a shift tells as much of that top as of the atom's charge. Counted from the Fermi level, as most spectra are, the line would lie higher by up to that top's real distance from the conduction band. The top is r²SCAN's, whose error differs between kinds of state, so a small shift between two crystals with unlike tops may be the functional's.", "A positive shift is a higher binding energy than the reference's. The initial-state part is from the level's depth in the ground state, and the screening part is positive where the hole is screened less well than in the reference. Satellites, vibrations and surfaces are left out.", "The level's depth is from the crystal's own cell, and the screening part from two runs of the supercell with the same settings, with the hole and without. There the hole's atom is a species of its own, and the others may have softer PAW files.", "The reference was calculated at its measured structure.", "The remaining notes are on the crystal's structure and ground state.", "A real form can lie above another if it is made at high pressure or temperature. DFT can also misrank two forms, as r²SCAN puts rutile above anatase, and hcp Co above bcc."], "caution": "The crystal's structure or ground state is in some doubt; see the notes after the results.", "structure": {"cell": {"a": 5.453}, "sites": [["Cd", "4a", 0, 0, 0], ["S", "4b", 0.5, 0.5, 0.5]], "relaxed_in": "r²SCAN", "starting_structure": "a calculated one from the Materials Project"}, "values": {"binding_energy_from_the_valence_band_top_eV": 404.17, "binding_energy_shift_eV": -1.03, "initial_state_part_eV": -2.06, "screening_part_eV": 1.02, "counted_from": "the valence band's top", "reference_counted_from": "the Fermi level"}, "ground_state": {"method": "r²SCAN", "program": "our DFT code", "energy_above_hull_meV_per_atom": 80, "magnetic_order": "none"}, "notes_on_the_results": {"notes": ["The remaining notes are on the crystal's structure and ground state.", "The crystal lies 80 meV per atom above another structure of this formula, a measured one (COD 1011054) in space group P6_3mc.", "At its size, the gap in r²SCAN is typically 20 to 40% too narrow, by our tests, and can be under half the real one."]}, "run_times": {"this_property": ["Our DFT code, r²SCAN DFPT permittivity and Born charges with their ground state (2 atoms, 9×9×9 k-mesh, 10×10×10 k-mesh for the field's response in a reduced basis): 34 s on 4 vCPUs (AMD EPYC).", "pydefect, image-charge correction: 2 s on 4 vCPUs (Intel Xeon).", "Its runs, timed or not, include those on its reference."]}}